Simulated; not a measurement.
{"formula": "Ga4SbAs3", "space_group": "P-43m", "property": "point defect", "of": {"defect": "Sb on As's site"}, "method": {"name": "r²SCAN+rVV10 supercell at one k-point, searched from several starting structures in PBEsol, corrected for its size, and set against HSE06's band edges, with the energies of the states that are stable or nearly so from a larger supercell of 96 atoms", "program": "VASP 6.6.1, with our DFT code for the band edges and the permittivity, and pydefect 0.10.1 for the correction", "known_error": "This sort of defect wasn't checked systematically, but donors' levels deeper than 0.1 eV were 0.4 eV from measured ones on average, and anion vacancies' 0.6 eV; formation energies were 0.5 eV off for Schottky and Frenkel pairs, nearly all in halides, and a like calculation of neutral oxygen vacancies was 0.8 eV off; those tests had no larger supercell."}, "notes": ["An electron that might trap itself beside it wasn't sought. Only the nearest neighbours are listed, so longer bonds may be left out.", "The remaining notes are on the crystal's structure and ground state.", "With spin–orbit coupling a gap in r²SCAN+rVV10 is usually too narrow, so it needn't be nearer the real one than the gap without."], "caution": "Some of these results are doubtful; see the notes after them.", "structure": {"cell": {"a": 5.764}, "sites": [["Ga", "4e", 0.2584, 0.2584, 0.2584], ["Sb", "1a", 0, 0, 0], ["As", "3c", 0, 0.5, 0.5]], "relaxed_in": "r²SCAN+rVV10", "starting_structure": "an ordered model of a disordered alloy, made by putting other elements into a structure from the Materials Project or the Crystallography Open Database and relaxing it with the learned potential PET-OMat"}, "values": {"host_band_gap_eV": 0.83, "stable_charges": [0], "transition_levels": [], "formation_energy_with_fermi_level_at_valence_band_top_eV": {"0": 0.02}, "formation_energy_with_fermi_level_in_mid_gap_eV": 0.02, "growth_for_these_energies": {"favours_the_defect": "most", "chemical_potentials_from_elements_at_0_K_eV": {"Sb": 0.0, "As": -0.47}, "in_equilibrium_with": ["the phases into which the crystal would decompose, in its place", "solid GaSb from the Materials Project"]}}, "ground_state": {"method": "r²SCAN+rVV10", "program": "our DFT code", "energy_above_hull_meV_per_atom": 29, "magnetic_order": "none"}, "notes_on_the_results": {"notes": ["Charges from +2 to −2 were calculated, in a supercell of 48 atoms whose images lie 10.0 Å apart. There, at one mean-value k-point, away from Γ, VASP relaxed twelve defect structures with PBEsol, and then, with r²SCAN+rVV10, the best at each charge that the defect held. A relaxation stops, often at its first step in the second functional, once it is predicted to gain under 4 meV more in the first or 8 meV in the second, and that gain is counted. One that runs out of steps may have up to 50 meV left. The size correction (after Kumagai and Oba) uses a static permittivity of 13.4, from our DFT code's perturbation theory with r²SCAN. That functional gives this crystal a direct gap of only 0.49 eV, so the permittivity is a rough one, from a coarse k-mesh that avoids the points of high symmetry.", "Aligned by the mean electrostatic potential, HSE06's valence-band top lies 0.15 eV below r²SCAN+rVV10's, and its conduction-band bottom 0.24 eV above r²SCAN+rVV10's, whose gap is 0.45 eV with the supercell's settings. These values leave out spin–orbit coupling, which narrows the ground state's gap by 0.14 eV. Unless it is said below, a deep level stays put while those edges move, so its depth changes by that edge's shift.", "With r²SCAN+rVV10, VASP also relaxed the states that are stable or nearly so in a larger supercell, of 96 atoms whose images lie 14.1 Å apart, and corrected them likewise. That changed their energies by 0.00 eV at 0. The results include those changes, while the structures and any other state's energy are the first cell's. Counting from the valence-band top, the first cell alone gave no level in the gap.", "The defect is neutral at every Fermi level, with no level in the gap.", "At a charge of 0, it has 4 Ga at 2.61 Å, where As had 4 Ga at 2.47 Å.", "These energies put the crystal 29 meV per atom above its competing phases of other formulas, which is within the functional's error, so it is taken as level with them, which narrows the chemical potentials' range or fixes them.", "The remaining notes are on the crystal's structure and ground state.", "In r²SCAN+rVV10, a gap as narrow as this crystal's is often half the real one, or less."]}, "run_times": {"this_property": ["Our DFT code, r²SCAN single point, 2 runs (8 atoms): 6 s (54 k-points) and 8 s (256 k-points) on 4 vCPUs (AMD EPYC).", "Our DFT code, r²SCAN single point with band energies, 3 runs (8 atoms): from 4 s (5×5×5 k-mesh, bands at 4 k-points) to 14 s (128 k-points, bands at 48 k-points) on 4 vCPUs (AMD EPYC), summing to 25 s.", "Our DFT code, HSE06 single point with band energies (8 atoms, 5×5×5 k-mesh, bands at 1 k-point): 26 s on 16 vCPUs (AMD EPYC).", "Our DFT code, r²SCAN DFPT permittivity and Born charges with their ground state (8 atoms, 54 k-points): 3.7 min on 4 vCPUs (Intel Xeon Platinum 8259CL).", "Our DFT code, r²SCAN DFPT Γ-point phonons with their ground state (8 atoms, 54 k-points): 6.3 min on 4 vCPUs (AMD EPYC 9R45).", "pydefect, finite-size charge corrections, 11 runs: 2 to 3 s each on 4 vCPUs (AMD EPYC), summing to 23 s.", "Its runs, timed or not, include those on the perfect crystal, and any on an element, but not those behind its hull of competing phases."]}}